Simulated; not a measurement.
{"formula": "C3BiH9", "space_group": "P-1", "property": "band gap", "method": {"name": "HSE06, without phonons or spin–orbit coupling, but for the values that name the coupling", "program": "dft", "known_error": "In our tests on crystals of molecules or rare-gas atoms, HSE06's gap was 2 to 4.6 eV narrower than our G₀W₀'s and 3.8 narrower than one measured band gap, though 0.3 above one edge of absorption."}, "notes": ["HSE06's band edges were sought on its k-mesh, at points where the ground state's bands lie at or near their edges, and where its own levels pointed to a narrower gap. So a place that symmetry doesn't fix is usually taken from those bands, and is only rough.", "The change that spin–orbit coupling makes to the gap is from HSE06 made self-consistent with it.", "Coordinates of k are in the reciprocal axes of the conventional cell."], "values": {"band_gap_eV": 4.54, "gap_type": "indirect", "valence_top_at": "near k = (−0.41, 0.14, 0.1)", "conduction_bottom_at": "zone-boundary point k = (0.5, 0, −0.5)", "least_direct_gap_eV": 4.58, "least_direct_gap_at": "zone-boundary point k = (0.5, 0, −0.5)", "band_gap_with_spin_orbit_eV": 4.4, "least_direct_gap_with_spin_orbit_eV": 4.45}, "structure": {"cell": {"a": 6.01, "b": 6.382, "c": 8.628, "alpha": 101.54, "beta": 96.89, "gamma": 120.5}, "sites": [["C", "2i", 0.0223, 0.3659, 0.1684], ["C", "2i", 0.164, 0.2414, 0.7131], ["C", "2i", 0.4381, 0.7762, 0.6228], ["Bi", "2i", 0.3739, 0.6608, 0.8536], ["H", "2i", -0.0303, 0.8005, 0.402], ["H", "2i", -0.0695, 0.6777, 0.7212], ["H", "2i", 0.0061, 0.2301, 0.0612], ["H", "2i", 0.1779, 0.56, 0.1759], ["H", "2i", 0.0494, 0.128, 0.7868], ["H", "2i", 0.3125, 0.1984, 0.6888], ["H", "2i", 0.2444, 0.6742, 0.5334], ["H", "2i", 0.5302, 0.9813, 0.6496], ["H", "2i", 0.4306, 0.275, 0.4255]], "relaxed_in": "r²SCAN+rVV10", "starting_structure": "a measured one from the Crystallography Open Database"}, "ground_state": {"method": "r²SCAN+rVV10", "program": "dft", "energy_above_hull_meV_per_atom": 170, "band_gap_eV": 3.97, "band_gap_with_spin_orbit_eV": 3.83, "magnetic_order": "none"}, "notes_on_the_results": {"notes": ["The remaining notes are on the crystal's structure and ground state.", "Its volume ends 8% smaller than in the measured structure from which it began. The calculation leaves out thermal and zero-point expansion."]}, "run_times": {"this_property": ["HSE06 single point with band energies, 2 runs (26 atoms, 18 k-points): 11 s (bands at 2 k-points) and 15 s (bands at 9 k-points) on 16 vCPUs (AMD EPYC).", "HSE06+SOC single point with band energies (26 atoms, 18 k-points, bands at 2 k-points): 60 s on 16 vCPUs (AMD EPYC).", "Together these used 23 vCPU-minutes."]}}